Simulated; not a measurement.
{"material": "amorphous SiO₂/largely crystalline HfO₂ with an oxide layer of 50% Ca and 50% Sm", "family": "dipole layers between amorphous silica and largely crystalline hafnia", "design": {"dopant": "Sm", "codopant": "Ca", "share": 50}, "added_cations_1e14_per_cm2": {"Ca": 3.63, "Sm": 3.63}, "method": "Learned potentials made this structure. NEP89 quenched the two films, and PET-MAD relaxed them, and then, with every mass set to 25 u, melted the middle of the stack at 5000 K, held it at 3200 K for 4.5 ps, cooled it to 1400 K in 9 ps and then to 100 K, and relaxed it. r²SCAN in our DFT code at 500 eV (PAW, Γ point, dipole correction) then relaxed it for up to 12 steps, towards 0.12 eV/Å. Atoms tagged 0 stayed where the potentials put them, and those tagged 2 moved as one body. The undoped stacks' and crystalline oxides' values were calculated beforehand in our DFT code, with the same PAW files. A threshold shift is the vacuum step of a blank, which is the same stack with a layer of HfO₂, less this stack's. The learned potential is poor for open 4f shells, so it melted Y in place of Sm, and only the DFT relaxation tells the two apart. There Sm is trivalent, with its 4f electrons held in the core, so their levels are left out of the gap.", "check_against_measurements": "This method missed its check: for six elements, differences between mean shifts were 0.32 V off, where 0.25 was allowed and predicting no change gives 0.44. That supports a large change's direction, and not its size. The other quantities are unchecked. No measured shift was compared for Ca. No measured shift was compared for Sm.", "limits": "There is no silicon channel, gate metal or fixed charge, and the layer was put at the interface by hand. The potentials have no explicit long-range electrostatics. PET-MAD's energies favour large dipoles more than r²SCAN's do, so it probably exaggerates differences between layers. The slab's free faces can set its gap. The melt's height is fixed by an assumed volume for each oxide, which the added thickness mostly repeats.", "note": "This is one small glass. Its step scatters from glass to glass by 0.6 to 1.2 V, depending on the layer, so only the mean of many is a prediction. A state's shares are as our DFT code divides it among the atoms, and another division would give other shares.", "caution": "Some of these results are doubtful; see the notes after them.", "zero_of_the_shifts": "The blank only adds HfO₂ to HfO₂, which should shift nothing, yet its vacuum step lies 0.26 ± 0.05 V from that of the stack with no layer, for an unknown cause. So the zero of these shifts is unsure by about that much, and those from the blank were mostly more negative than the measured ones.", "threshold_shift_of_all_cells_V": {"mean": -0.645, "standard_error": 0.078, "cells": 128, "mean_from_the_stack_with_no_layer": -0.38}, "r2SCAN": {"vacuum_step_hafnia_less_silica_eV": -0.227, "slab_gap_eV": 3.144, "highest_filled_state_shares": {"Si": 0.01, "O": 0.93, "Hf": 0.0, "Sm": 0.04, "Ca": 0.02}, "lowest_empty_state_shares": {"Si": 0.29, "O": 0.66, "Hf": 0.02, "Sm": 0.01, "Ca": 0.01}, "threshold_shift_V": -1.301, "largest_force_left_eV_per_angstrom": 0.109, "dopants": {"Ca": {"effective_coordination_number": 5.19, "oxygen_bond_angstrom": 2.358, "share_of_its_oxygens_on_Si": 0.72, "share_of_its_oxygens_on_Hf": 0.22}, "Sm": {"effective_coordination_number": 4.64, "oxygen_bond_angstrom": 2.3, "share_of_its_oxygens_on_Si": 0.64, "share_of_its_oxygens_on_Hf": 0.32}}, "Si_O_Si_bridges": 38, "oxygens_on_one_Si": 19, "O_O_bonds": 0}, "structure_from_the_learned_potentials": {"cell_angstrom": [10.5, 10.5, 29.0], "elements": "Si O O O O O O O O O Si O Si O O Si Si Si O O O O Si O O O O O Si O O Si O O O Si Si O O O O O O O O Si O Si O O Si Si Si O Si Si Si Si O O Si O O Si O O O Si O O Si O O O Hf Hf Hf O O Hf Hf O O O O Hf O O O Hf O O Hf O O O Hf O O Hf Hf Hf O Hf O O O O Hf O Hf O O O Hf Hf O O O O Hf O Hf O Hf O O O O Hf O O O O O O O Hf O O O O Hf Hf Sm O Sm O O O O O O Ca Ca Sm O Ca Ca O Sm O", "tags": "101111111000101100001001001001001111110001001000101111111000110011000111211211111111222211121212121221211221222221112122212122121222112111211222111111111111111111", "positions_angstrom": [[9.039, 2.075, 11.389], [1.604, 3.578, 8.639], [8.93, 1.577, 9.812], [7.898, 9.336, 16.188], [7.722, 1.428, 15.704], [0.467, 8.262, 9.764], [8.572, 8.096, 13.91], [10.118, 4.888, 9.939], [8.492, 9.56, 9.671], [5.848, 6.997, 9.002], [1.526, 3.075, 7.106], [8.261, 9.441, 5.375], [9.699, 7.332, 13.044], [1.726, 1.472, 7.041], [10.459, 2.98, 11.7], [7.784, 7.75, 16.685], [8.939, 3.014, 6.021], [4.393, 4.19, 7.048], [9.164, 0.213, 7.498], [5.529, 4.785, 5.99], [5.605, 9.436, 10.6], [5.599, 0.946, 6.204], [9.341, 0.075, 5.88], [0.801, 2.16, 16.557], [7.541, 5.536, 7.559], [2.897, 3.779, 6.442], [5.561, 8.896, 13.825], [0.413, 10.182, 5.618], [8.28, 0.438, 8.818], [9.637, 5.728, 12.48], [4.138, 5.215, 8.281], [7.196, 8.347, 6.007], [1.287, 6.323, 8.367], [8.505, 6.981, 9.639], [3.326, 5.93, 13.191], [0.626, 2.676, 14.964], [1.641, 7.932, 8.698], [8.671, 0.949, 12.425], [1.435, 9.415, 7.858], [3.192, 10.084, 5.97], [8.231, 4.339, 5.318], [9.337, 8.234, 11.675], [5.116, 2.912, 7.744], [6.744, 0.899, 8.533], [3.965, 0.692, 13.998], [7.1, 5.345, 6.0], [7.702, 2.66, 7.045], [7.386, 6.855, 8.503], [3.238, 7.717, 9.145], [7.171, 6.848, 5.319], [1.149, 4.997, 9.396], [4.362, 6.454, 9.309], [6.998, 0.229, 16.426], [0.625, 7.648, 13.67], [4.482, 10.179, 9.832], [9.677, 4.466, 11.461], [9.396, 8.278, 10.086], [1.708, 10.411, 6.602], [7.702, 8.119, 7.536], [9.097, 1.572, 5.229], [4.598, 9.835, 14.659], [6.505, 6.577, 12.367], [4.488, 10.1, 8.199], [6.295, 1.896, 7.342], [1.944, 5.221, 10.792], [6.31, 4.316, 14.329], [5.653, 8.899, 6.025], [4.717, 10.113, 6.59], [10.487, 3.394, 6.532], [8.225, 3.604, 11.411], [3.25, 5.161, 11.819], [3.426, 0.559, 10.596], [4.668, 5.93, 23.77], [1.116, 5.985, 20.108], [4.984, 5.792, 18.11], [6.107, 9.434, 22.244], [10.391, 2.586, 18.354], [6.569, 4.516, 17.843], [9.161, 7.588, 17.642], [7.886, 0.815, 19.695], [2.611, 7.668, 19.67], [9.582, 0.72, 18.259], [6.552, 2.417, 20.109], [3.675, 5.856, 19.737], [2.227, 5.932, 23.719], [0.857, 2.433, 22.239], [9.919, 9.432, 23.77], [4.992, 0.683, 21.953], [1.22, 7.663, 18.188], [2.502, 4.611, 16.402], [8.856, 9.298, 19.709], [10.241, 7.683, 21.956], [5.03, 9.511, 18.48], [4.994, 7.681, 21.957], [3.91, 6.0, 16.256], [10.243, 4.183, 21.954], [10.379, 9.331, 18.268], [2.227, 2.433, 23.712], [6.33, 5.96, 20.035], [8.773, 4.181, 23.348], [6.11, 2.432, 22.249], [7.626, 4.186, 19.538], [9.919, 5.932, 23.77], [7.715, 7.631, 19.701], [3.497, 0.314, 17.954], [4.993, 4.181, 21.956], [2.268, 0.68, 21.757], [9.238, 4.206, 17.876], [0.858, 5.933, 22.244], [2.227, 9.436, 23.717], [3.521, 4.18, 23.345], [7.478, 2.435, 23.726], [7.521, 4.178, 21.763], [1.151, 9.615, 19.883], [2.753, 4.013, 19.712], [0.021, 5.894, 18.354], [7.52, 0.688, 21.764], [4.094, 7.775, 18.212], [7.52, 7.682, 21.762], [4.668, 9.431, 23.768], [3.521, 0.68, 23.342], [6.73, 0.397, 18.039], [6.107, 5.931, 22.246], [3.746, 2.368, 20.061], [3.522, 7.681, 23.346], [7.477, 9.436, 23.717], [6.328, 9.396, 20.108], [2.271, 4.184, 21.758], [3.73, 9.439, 20.087], [8.772, 7.682, 23.346], [9.921, 2.431, 23.768], [10.241, 0.682, 21.952], [7.413, 6.465, 15.854], [0.942, 5.835, 16.38], [4.668, 2.43, 23.771], [1.19, 2.277, 19.922], [0.95, 1.328, 14.059], [2.728, 0.724, 19.761], [7.478, 5.933, 23.719], [6.615, 7.851, 17.91], [8.902, 5.973, 19.696], [2.27, 7.682, 21.762], [0.858, 9.432, 22.242], [8.773, 0.682, 23.347], [6.945, 8.518, 12.22], [9.735, 3.42, 14.819], [7.757, 4.026, 15.735], [2.083, 3.473, 14.801], [3.824, 4.091, 17.912], [5.454, 10.27, 16.054], [0.565, 9.578, 16.361], [3.318, 9.053, 15.271], [4.389, 5.809, 10.772], [2.339, 0.537, 15.96], [6.185, 4.434, 12.169], [2.774, 1.742, 12.541], [3.696, 3.583, 11.979], [5.352, 6.441, 14.352], [9.375, 10.497, 14.41], [8.962, 2.572, 19.826], [1.615, 7.767, 15.535], [1.33, 4.212, 18.227]]}, "structure_after_r2SCAN": {"cell_angstrom": [10.5, 10.5, 29.0], "elements": "Si O O O O O O O O O Si O Si O O Si Si Si O O O O Si O O O O O Si O O Si O O O Si Si O O O O O O O O Si O Si O O Si Si Si O Si Si Si Si O O Si O O Si O O O Si O O Si O O O Hf Hf Hf O O Hf Hf O O O O Hf O O O Hf O O Hf O O O Hf O O Hf Hf Hf O Hf O O O O Hf O Hf O O O Hf Hf O O O O Hf O Hf O Hf O O O O Hf O O O O O O O Hf O O O O Hf Hf Sm O Sm O O O O O O Ca Ca Sm O Ca Ca O Sm O", "tags": "101111111000101100001001001001001111110001001000101111111000110011000111211211111111222211121212121221211221222221112122212122121222112111211222111111111111111111", "positions_angstrom": [[9.031, 1.97, 11.357], [1.604, 3.578, 8.639], [8.985, 1.558, 9.757], [7.679, 9.124, 15.917], [7.532, 1.217, 15.502], [0.444, 8.264, 9.754], [8.48, 7.758, 13.869], [10.008, 4.773, 9.808], [8.457, 9.552, 9.662], [5.848, 6.997, 9.002], [1.526, 3.075, 7.106], [8.261, 9.441, 5.375], [9.655, 7.167, 12.955], [1.726, 1.472, 7.041], [10.459, 2.892, 11.615], [7.498, 7.516, 16.351], [8.939, 3.014, 6.021], [4.393, 4.19, 7.048], [9.164, 0.213, 7.498], [5.529, 4.785, 5.99], [5.458, 9.372, 10.579], [5.599, 0.946, 6.204], [9.341, 0.075, 5.88], [0.703, 2.129, 16.243], [7.541, 5.536, 7.559], [2.897, 3.779, 6.442], [5.362, 8.639, 13.623], [0.413, 10.182, 5.618], [8.28, 0.438, 8.818], [9.604, 5.61, 12.339], [4.138, 5.215, 8.281], [7.196, 8.347, 6.007], [1.195, 6.329, 8.313], [8.487, 6.985, 9.652], [3.032, 5.924, 13.128], [0.368, 2.432, 14.606], [1.593, 7.927, 8.662], [8.634, 0.808, 12.32], [1.435, 9.415, 7.858], [3.192, 10.084, 5.97], [8.231, 4.339, 5.318], [9.298, 8.207, 11.677], [5.116, 2.912, 7.744], [6.744, 0.899, 8.533], [3.746, 0.47, 13.743], [7.1, 5.345, 6.0], [7.702, 2.66, 7.045], [7.386, 6.855, 8.503], [3.2, 7.723, 9.023], [7.171, 6.848, 5.319], [1.049, 4.993, 9.33], [4.326, 6.492, 9.266], [6.786, 0.009, 16.183], [0.584, 7.554, 13.484], [4.377, 10.155, 9.808], [9.622, 4.348, 11.348], [9.378, 8.294, 10.095], [1.708, 10.411, 6.602], [7.702, 8.119, 7.536], [9.097, 1.572, 5.229], [4.409, 9.637, 14.406], [6.384, 6.202, 12.236], [4.488, 10.1, 8.199], [6.295, 1.896, 7.342], [1.774, 5.265, 10.737], [5.881, 3.982, 14.081], [5.653, 8.899, 6.025], [4.717, 10.113, 6.59], [10.487, 3.394, 6.532], [8.194, 3.472, 11.356], [3.092, 5.191, 11.74], [3.281, 0.553, 10.463], [4.334, 5.627, 23.452], [0.747, 5.798, 19.812], [4.61, 5.432, 17.811], [5.772, 9.13, 21.925], [10.102, 2.312, 18.068], [6.233, 4.212, 17.547], [8.887, 7.284, 17.263], [7.637, 0.541, 19.41], [2.29, 7.354, 19.36], [9.352, 0.445, 17.927], [6.274, 2.121, 19.783], [3.324, 5.516, 19.427], [1.892, 5.629, 23.4], [0.522, 2.129, 21.92], [9.584, 9.129, 23.452], [4.658, 0.38, 21.634], [0.95, 7.338, 17.811], [2.102, 4.15, 16.149], [8.548, 9.004, 19.356], [9.906, 7.379, 21.637], [4.744, 9.199, 18.166], [4.659, 7.378, 21.638], [3.446, 5.646, 16.016], [9.908, 3.88, 21.636], [10.088, 9.017, 17.922], [1.892, 2.13, 23.393], [5.989, 5.668, 19.704], [8.438, 3.878, 23.029], [5.775, 2.129, 21.93], [7.314, 3.902, 19.224], [9.584, 5.628, 23.451], [7.371, 7.36, 19.389], [3.218, 0.016, 17.645], [4.658, 3.878, 21.637], [1.934, 0.377, 21.438], [8.923, 3.9, 17.586], [0.523, 5.63, 21.926], [1.892, 9.133, 23.398], [3.186, 3.877, 23.026], [7.143, 2.132, 23.408], [7.186, 3.874, 21.445], [0.851, 9.26, 19.556], [2.486, 3.629, 19.439], [-0.306, 5.604, 18.055], [7.186, 0.384, 21.445], [3.807, 7.45, 17.905], [7.185, 7.379, 21.444], [4.333, 9.128, 23.449], [3.186, 0.377, 23.023], [6.479, 0.117, 17.786], [5.772, 5.628, 21.927], [3.477, 1.998, 19.79], [3.187, 7.377, 23.027], [7.142, 9.132, 23.398], [6.004, 9.069, 19.807], [1.936, 3.88, 21.439], [3.432, 9.118, 19.771], [8.437, 7.378, 23.028], [9.586, 2.128, 23.449], [9.906, 0.378, 21.634], [6.988, 6.229, 15.584], [0.582, 5.389, 16.078], [4.333, 2.126, 23.452], [0.914, 1.956, 19.61], [0.696, 1.018, 13.848], [2.432, 0.378, 19.451], [7.143, 5.63, 23.4], [6.352, 7.679, 17.588], [8.558, 5.7, 19.361], [1.935, 7.378, 21.443], [0.523, 9.129, 21.924], [8.438, 0.378, 23.028], [6.817, 8.196, 12.06], [9.473, 3.141, 14.434], [7.458, 3.693, 15.445], [1.796, 3.259, 14.308], [3.51, 3.698, 17.621], [5.258, 10.114, 15.766], [0.344, 9.343, 16.083], [3.189, 8.844, 15.091], [4.204, 5.946, 10.747], [2.081, 0.249, 15.672], [5.996, 4.106, 11.951], [2.534, 1.757, 12.379], [3.596, 3.634, 11.786], [5.094, 6.148, 14.176], [9.287, 10.112, 14.24], [8.697, 2.296, 19.538], [1.615, 7.344, 15.376], [1.01, 3.945, 18.044]]}, "notes_on_the_results": {"known_limit": "Where our DFT code holds a lanthanide's 4f shell in the core, it uses pslibrary's PAW files with an added f projector. That projector was set by agreement with VASP, so a repeat in VASP isn't wholly independent. "}, "run_times": ["melt and quench of 2 cells with the learned potential PET-MAD, 64 runs (162 atoms): 2,143 to 5,808 s each on 4 vCPUs (AMD EPYC, Intel Xeon).", "r²SCAN relaxation in our DFT code, 128 runs (162 atoms): 126 to 911 s each on 16 vCPUs (AMD EPYC, Intel Xeon).", "HSE06 single point in our DFT code, 4 runs (162 atoms): 661 to 1,191 s each on 16 vCPUs (AMD EPYC, Intel Xeon)."]}